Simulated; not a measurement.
{"formula": "Dy", "space_group": "P6_3/mmc", "property": "orbital make-up of the electronic states", "method": {"name": "r²SCAN, with Löwdin's projections of the states", "program": "our DFT code", "known_error": "In our tests on 61 crystals, our DFT code and VASP agreed within 0.05 eV on a centre and 1 point on a share nine times in ten, but another choice of orbitals often changes a share by 10 to 60% of itself, and typically moves a centre by 0.1 eV, or by 0.3 for an early metal's d and 0.7 for a metal's p."}, "notes": ["Our DFT code projects the states on free atoms' orbitals, made orthogonal by Löwdin's method, and our own script averages over energy, so counts and shares are approximate.", "A shell's centre is the mean energy of the middle 80% of its filled states, over all its element's atoms, and its marks are the means around their 10% and 90% points. Its count includes its share of the bonds, so a formally empty shell has one too.", "Energies are from the Fermi level, and states are counted down to −17 eV. A shell may have gaps between its marks, so its centre is a mean and needn't be a level. Weight in a distant band can pull a mark far out, and the centre too.", "Densities of states are of both spins, and are converged to about 5%, except beside narrow peaks and in dips. Those at the Fermi level are averaged over about 0.1 eV, so beside a steep edge they take in its tail.", "The rest of the states lies in shells that aren't named, such as most elements' outer s, or in no orbital, as between the atoms. Most metals' empty p shells aren't projected on, so their neighbours' counts and shares take in part of that weight.", "The d shell of Dy is wide enough to take in part of the neighbours' states, so its weight in the filled states and at the Fermi level can be too high.", "The remaining notes are on the crystal's structure and ground state.", "Dy is calculated as trivalent, with its 4f electrons held in the core, so their moment and levels are left out. Its PAW file is pslibrary's, regenerated with an added f projector that was set by agreement with VASP."], "caution": "The crystal's structure or ground state is in some doubt; see the notes after the results.", "structure": {"cell": {"a": 3.601, "c": 5.751}, "sites": [["Dy", "2c", "1/3", "2/3", 0.25]], "relaxed_in": "r²SCAN", "starting_structure": "a measured one from the Crystallography Open Database"}, "values": {"filled_shells": {"Dy 5d": {"electrons_per_atom": 2.1, "centre_eV": -1.03, "lower_mark_eV": -2.2, "upper_mark_eV": -0.2}}, "states_at_the_fermi_level_per_eV_per_atom": 0.87, "mean_states_per_eV_per_atom_in_ranges_from_the_fermi_level": {"−1.5 to 0 eV": 1.14, "−0.3 to 0 eV": 1.03, "0 to 0.3 eV": 0.88, "0 to 1.5 eV": 1.33}, "shares_at_the_fermi_level_percent": {"Dy 5d": 90, "the rest": 10}, "states_at_the_fermi_level_per_eV_per_atom_of_its_element": {"Dy 5d": 0.78}}, "ground_state": {"method": "r²SCAN", "program": "our DFT code", "energy_above_hull_meV_per_atom": 0, "magnetic_order_without_4f_moments": "ferromagnetic", "kind_of_order_is_decided_in_this_method": false}, "notes_on_the_results": {"notes": ["Within 1.5 eV of the Fermi level the density of states, per eV and atom and averaged over about 0.1 eV, is highest (1.94) at +1.45 eV. Within 1.5 eV of the Fermi level it is lowest (0.84) at +0.05 eV.", "The remaining notes are on the crystal's structure and ground state.", "The magnetic order is undecided, since the lowest states are too close to rank with confidence. DFT often gives a metal weak moments, outside its 4f shells, that the real one lacks, so this one's may not be real."]}, "run_times": {"this_property": ["Our DFT code, r²SCAN single point with density of states (2 atoms, 726 k-points, 5,292-point k-mesh for the density of states, spin-polarised): 22 s on 4 vCPUs (AMD EPYC)."]}}